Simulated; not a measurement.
{"formula": "La2YZrAs4", "space_group": "P2/m", "property": "Bader charges", "method": {"name": "r²SCAN+rVV10, with Bader's analysis of the density", "program": "our DFT code", "known_error": "In our tests on over 100 crystals, our DFT code's and VASP's mean charges of an element differed by 0.01 e in the median, and by about 0.3 e at most, in perchlorates, where our DFT code's match a calculation with all the electrons."}, "notes": ["A Bader charge is not an oxidation state: in a salt it's usually smaller, and in an alloy it also counts how the atoms share the space.", "Our own script averages the atoms' charges, and gives any maximum of the density on a bond between two like atoms of a non-metal or metalloid to those atoms.", "Electrons between the atoms, as in an electride, count as an atom's unless the density has a maximum there."], "structure": {"cell": {"a": 7.182, "b": 4.137, "c": 7.228, "beta": 109.16}, "sites": [["La", "1a", 0, 0, 0], ["La", "1e", 0.5, 0.5, 0], ["Y", "1f", 0, 0.5, 0.5], ["Zr", "1g", 0.5, 0, 0.5], ["As", "2m", 0.2517, 0, 0.7294], ["As", "2n", 0.266, 0.5, 0.2751]], "relaxed_in": "r²SCAN+rVV10", "starting_structure": "a calculated one from the Alexandria database"}, "values": {"mean_charges_e": {"La": 1.59, "Y": 1.78, "Zr": 1.79, "As": -1.69}, "mean_basin_volumes_Å3": {"La": 22.3, "Y": 15.5, "Zr": 15.5, "As": 31.8}}, "ground_state": {"method": "r²SCAN+rVV10", "program": "our DFT code", "energy_above_hull_meV_per_atom": 23, "magnetic_order": "none"}, "run_times": {"this_property": ["Our DFT code, r²SCAN+rVV10 single point with Bader charges (8 atoms, 420 k-points): 19 s on 16 vCPUs (AMD EPYC)."]}}